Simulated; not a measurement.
{"material": "amorphous SiO₂/largely crystalline HfO₂ with an oxide layer of 50% Ge and 50% Mo", "family": "dipole layers between amorphous silica and largely crystalline hafnia", "design": {"dopant": "Mo", "codopant": "Ge", "share": 50}, "added_cations_1e14_per_cm2": {"Ge": 3.63, "Mo": 3.63}, "method": "Learned potentials made this structure. NEP89 quenched the two films, and PET-MAD relaxed them, and then, with every mass set to 25 u, melted the middle of the stack at 5000 K, held it at 3200 K for 4.5 ps, cooled it to 1400 K in 9 ps and then to 100 K, and relaxed it. r²SCAN at 500 eV (PAW, Γ point, dipole correction) then relaxed it for up to 12 steps, towards 0.12 eV/Å. Atoms tagged 0 stayed where the potentials put them, and those tagged 2 moved as one body. The undoped stacks' and crystalline oxides' values were calculated beforehand in the DFT code, with the same PAW files. A threshold shift is the vacuum step of a blank, which is the same stack with a layer of HfO₂, less this stack's.", "check_against_measurements": "This method missed its check: for six elements, differences between mean shifts were 0.32 V off, where 0.25 was allowed and predicting no change gives 0.44. That supports a large change's direction, and not its size. The other quantities are unchecked. No measured shift was compared for Ge. No measured shift was compared for Mo.", "limits": "There is no silicon channel, gate metal or fixed charge, and the layer was put at the interface by hand. The potentials have no explicit long-range electrostatics. PET-MAD's energies favour large dipoles more than r²SCAN's do, so it probably exaggerates differences between layers. The slab's free faces can set its gap. The melt's height is fixed by an assumed volume for each oxide, which the added thickness mostly repeats.", "note": "This is one small glass. Its step scatters from glass to glass by 0.6 to 1.2 V, depending on the layer, so only the mean of many is a prediction. A state's shares are as the DFT code divides it among the atoms, and another division would give other shares.", "zero_of_the_shifts": "The blank only adds HfO₂ to HfO₂, which should shift nothing, yet its vacuum step lies 0.26 ± 0.05 V from that of the stack with no layer, for an unknown cause. So the zero of these shifts is unsure by about that much, and those from the blank were mostly more negative than the measured ones.", "threshold_shift_of_all_cells_V": {"mean": -0.362, "standard_error": 0.067, "cells": 127, "mean_from_the_stack_with_no_layer": -0.097}, "r2SCAN": {"vacuum_step_hafnia_less_silica_eV": -0.252, "slab_gap_eV": 2.007, "highest_filled_state_shares": {"O": 0.95, "Si": 0.0, "Hf": 0.05, "Mo": 0.0, "Ge": 0.0}, "lowest_empty_state_shares": {"O": 0.35, "Si": 0.0, "Hf": 0.04, "Mo": 0.61, "Ge": 0.0}, "threshold_shift_V": -1.118, "largest_force_left_eV_per_angstrom": 0.158, "dopants": {"Ge": {"effective_coordination_number": 3.95, "oxygen_bond_angstrom": 1.749, "share_of_its_oxygens_on_Si": 0.53, "share_of_its_oxygens_on_Hf": 0.27}, "Mo": {"effective_coordination_number": 4.15, "oxygen_bond_angstrom": 1.8, "share_of_its_oxygens_on_Si": 0.17, "share_of_its_oxygens_on_Hf": 0.5}}, "Si_O_Si_bridges": 40, "oxygens_on_one_Si": 16, "O_O_bonds": 0}, "structure_from_the_learned_potentials": {"cell_angstrom": [10.5, 10.5, 30.0], "elements": "O O Si O O O O Si Si O O Si O O O Si O O Si Si Si O O Si O O O Si O O Si Si O O O O O Si Si O O O Si Si O O Si O O Si O O O O O O O O O Si O Si Si O O O O Si Si O O Si Hf O O O Hf Hf O O O Hf O Hf O Hf Hf O O Hf Hf O O O O Hf O O O O Hf Hf O Hf Hf O O O O O O O O O Hf Hf Hf Hf O O O O O Hf O O Hf O O O O Hf O O O Hf Hf O O O Hf O O O O Mo O O Ge O O Mo O O O Mo Ge O O O O O O O O O Ge Mo O O Ge O", "tags": "1000101110101100011011011111001100111011010100010001010111100101000010001122121211112122222221222112121221121122111212221221111111121222112212211111111111111111111111111111", "positions_angstrom": [[10.02, 3.223, 9.867], [0.514, 7.755, 8.02], [7.578, 5.099, 6.058], [5.448, 2.96, 7.412], [9.549, 1.055, 11.273], [6.96, 9.418, 5.841], [9.07, 4.658, 11.928], [9.077, 4.477, 10.321], [2.667, 0.524, 9.481], [1.35, 4.02, 5.474], [9.417, 7.765, 16.478], [0.034, 3.964, 6.458], [1.282, 1.314, 9.764], [4.028, 2.325, 16.354], [3.249, 5.728, 5.704], [6.077, 6.374, 8.312], [7.47, 6.648, 5.484], [9.718, 5.848, 9.656], [10.195, 1.618, 9.887], [3.808, 7.034, 6.468], [6.209, 3.102, 10.494], [6.337, 1.459, 10.454], [5.039, 7.69, 5.639], [8.985, 10.035, 11.431], [3.154, 4.81, 11.539], [7.944, 9.794, 10.23], [3.267, 2.148, 12.583], [5.484, 7.79, 10.708], [6.71, 7.757, 7.745], [0.316, 5.029, 7.65], [6.571, 10.489, 9.735], [3.284, 0.529, 12.461], [4.504, 6.445, 7.842], [2.979, 3.756, 7.545], [4.591, 10.426, 13.303], [3.315, 0.099, 10.903], [8.605, 7.142, 13.245], [4.164, 3.02, 8.369], [0.436, 4.864, 15.681], [0.96, 6.165, 16.455], [4.05, 3.232, 5.221], [1.898, 6.14, 9.592], [5.555, 2.891, 5.806], [0.545, 7.762, 16.287], [9.461, 0.794, 8.652], [3.743, 1.508, 8.778], [9.966, 0.881, 7.122], [5.503, 9.278, 10.033], [0.534, 10.145, 6.81], [2.902, 4.169, 5.954], [2.411, 9.718, 8.549], [6.184, 6.544, 9.902], [6.595, 4.036, 5.294], [7.547, 3.898, 10.023], [0.008, 2.388, 6.846], [9.407, 0.659, 15.994], [6.297, 7.839, 12.098], [3.954, 7.321, 10.875], [1.779, 6.988, 12.125], [0.559, 6.25, 8.66], [9.084, 4.483, 5.892], [7.456, 8.266, 13.128], [1.488, 8.949, 7.464], [4.87, 3.65, 9.691], [8.576, 0.774, 6.312], [6.12, 1.372, 5.631], [6.996, 5.216, 7.593], [7.029, 0.372, 6.567], [2.706, 6.285, 11.015], [2.605, 8.134, 6.578], [6.599, 0.377, 8.191], [6.583, 7.89, 6.12], [1.018, 8.59, 12.898], [2.975, 9.072, 21.144], [6.479, 5.585, 24.771], [1.56, 0.337, 22.965], [4.304, 3.824, 20.622], [2.671, 9.084, 23.247], [8.212, 5.664, 21.056], [9.337, 3.836, 22.766], [5.778, 3.501, 12.02], [9.372, 3.904, 20.683], [8.114, 2.124, 21.085], [6.822, 2.209, 19.472], [4.037, 2.087, 24.735], [1.626, 8.954, 19.259], [0.085, 0.334, 24.352], [4.09, 0.338, 22.771], [9.286, 2.087, 24.726], [2.674, 2.087, 23.256], [7.921, 5.584, 23.243], [9.284, 5.59, 24.722], [6.481, 9.08, 24.771], [2.924, 2.019, 20.873], [1.228, 2.085, 24.779], [5.336, 0.331, 24.356], [4.088, 3.834, 22.772], [0.34, 4.213, 19.18], [1.384, 8.67, 17.277], [6.807, 3.832, 22.964], [4.326, 7.351, 20.637], [5.334, 7.332, 24.349], [9.643, 9.205, 18.942], [5.335, 3.833, 24.357], [7.923, 2.084, 23.249], [5.418, 5.596, 20.807], [0.362, 8.978, 21.011], [1.558, 3.835, 22.966], [5.593, 3.777, 19.042], [0.091, 2.219, 20.823], [9.335, 7.334, 22.76], [6.807, 0.333, 22.962], [8.276, 9.178, 21.139], [8.163, 7.131, 19.004], [9.39, 7.56, 20.658], [0.082, 3.835, 24.354], [9.728, 0.166, 20.588], [2.671, 5.587, 23.249], [1.227, 5.587, 24.773], [9.339, 0.339, 22.764], [7.025, 5.542, 17.123], [4.085, 7.332, 22.765], [6.48, 2.081, 24.775], [4.327, 0.252, 20.617], [2.732, 4.087, 19.244], [2.905, 5.529, 21.188], [1.462, 2.353, 19.434], [7.129, 9.225, 17.322], [0.384, 5.551, 21.245], [2.755, 7.058, 19.337], [5.406, 7.204, 18.786], [0.082, 7.334, 24.346], [5.452, 9.053, 20.49], [1.554, 7.335, 22.954], [4.037, 9.083, 24.721], [7.921, 9.084, 23.241], [6.773, 5.592, 19.19], [5.779, 0.57, 18.966], [6.805, 7.334, 22.954], [1.229, 9.082, 24.771], [5.375, 9.175, 18.29], [9.286, 9.085, 24.717], [4.036, 5.587, 24.727], [7.685, 4.694, 14.474], [1.658, 3.805, 15.585], [3.518, 3.842, 15.782], [8.726, 1.192, 18.707], [4.615, 9.561, 16.259], [8.896, 5.423, 13.45], [0.725, 8.181, 14.738], [6.63, 8.544, 14.512], [9.337, 1.89, 17.132], [8.136, 9.706, 12.794], [4.028, 5.04, 16.841], [7.625, 2.719, 16.719], [5.544, 10.004, 14.846], [4.103, 3.692, 12.476], [10.459, 5.276, 14.191], [8.099, 3.91, 19.151], [0.402, 6.958, 19.209], [1.035, 0.387, 19.45], [3.486, 9.892, 18.856], [9.663, 4.074, 16.394], [6.466, 0.845, 15.183], [10.236, 9.038, 11.472], [4.201, 4.293, 14.111], [7.851, 4.396, 16.208], [1.502, 5.607, 19.839], [5.42, 2.095, 20.955], [0.561, 2.146, 17.531], [8.548, 8.414, 17.827], [2.038, 10.255, 13.099]]}, "structure_after_r2SCAN": {"cell_angstrom": [10.5, 10.5, 30.0], "elements": "O O Si O O O O Si Si O O Si O O O Si O O Si Si Si O O Si O O O Si O O Si Si O O O O O Si Si O O O Si Si O O Si O O Si O O O O O O O O O Si O Si Si O O O O Si Si O O Si Hf O O O Hf Hf O O O Hf O Hf O Hf Hf O O Hf Hf O O O O Hf O O O O Hf Hf O Hf Hf O O O O O O O O O Hf Hf Hf Hf O O O O O Hf O O Hf O O O O Hf O O O Hf Hf O O O Hf O O O O Mo O O Ge O O Mo O O O Mo Ge O O O O O O O O O Ge Mo O O Ge O", "tags": "1000101110101100011011011111001100111011010100010001010111100101000010001122121211112122222221222112121221121122111212221221111111121222112212211111111111111111111111111111", "positions_angstrom": [[9.98, 3.245, 9.899], [0.514, 7.755, 8.02], [7.578, 5.099, 6.058], [5.448, 2.96, 7.412], [9.506, 1.092, 11.267], [6.96, 9.418, 5.841], [8.995, 4.761, 11.953], [9.035, 4.508, 10.353], [2.659, 0.531, 9.49], [1.35, 4.02, 5.474], [8.973, 8.338, 16.374], [0.034, 3.964, 6.458], [1.268, 1.328, 9.758], [3.702, 2.969, 16.777], [3.249, 5.728, 5.704], [6.077, 6.374, 8.312], [7.47, 6.648, 5.484], [9.696, 5.849, 9.64], [10.178, 1.638, 9.894], [3.808, 7.034, 6.468], [6.157, 3.122, 10.539], [6.291, 1.478, 10.461], [5.039, 7.69, 5.639], [8.903, 10.093, 11.45], [3.123, 4.842, 11.54], [7.9, 9.814, 10.224], [3.192, 2.173, 12.56], [5.413, 7.835, 10.682], [6.71, 7.757, 7.745], [0.316, 5.029, 7.65], [6.527, 10.512, 9.737], [3.255, 0.552, 12.479], [4.504, 6.445, 7.842], [2.979, 3.756, 7.545], [4.544, 10.48, 13.341], [3.301, 0.116, 10.913], [8.425, 7.318, 13.163], [4.164, 3.02, 8.369], [0.051, 5.272, 15.79], [0.442, 6.611, 16.578], [4.05, 3.232, 5.221], [1.869, 6.14, 9.606], [5.555, 2.891, 5.806], [0.102, 8.211, 16.28], [9.461, 0.794, 8.652], [3.743, 1.508, 8.778], [9.966, 0.881, 7.122], [5.446, 9.306, 9.97], [0.534, 10.145, 6.81], [2.902, 4.169, 5.954], [2.411, 9.718, 8.549], [6.158, 6.585, 9.905], [6.595, 4.036, 5.294], [7.502, 3.916, 10.073], [0.008, 2.388, 6.846], [8.904, 1.157, 16.034], [6.131, 7.966, 12.11], [3.889, 7.352, 10.817], [1.746, 7.03, 12.147], [0.559, 6.25, 8.66], [9.084, 4.483, 5.892], [7.273, 8.442, 13.144], [1.488, 8.949, 7.464], [4.85, 3.669, 9.685], [8.576, 0.774, 6.312], [6.12, 1.372, 5.631], [6.996, 5.216, 7.593], [7.029, 0.372, 6.567], [2.662, 6.316, 11.034], [2.605, 8.134, 6.578], [6.599, 0.377, 8.191], [6.583, 7.89, 6.12], [0.946, 8.641, 12.897], [2.431, 9.734, 21.071], [5.919, 6.244, 24.712], [1.0, 0.996, 22.906], [3.76, 4.472, 20.56], [2.111, 9.743, 23.188], [7.64, 6.316, 20.965], [8.777, 4.494, 22.707], [5.69, 3.518, 12.057], [8.821, 4.537, 20.625], [7.526, 2.835, 21.04], [6.291, 2.858, 19.404], [3.477, 2.746, 24.676], [1.103, 9.58, 19.189], [-0.475, 0.992, 24.293], [3.53, 0.997, 22.712], [8.726, 2.746, 24.667], [2.114, 2.746, 23.196], [7.361, 6.243, 23.184], [8.724, 6.248, 24.663], [5.92, 9.739, 24.712], [2.373, 2.679, 20.857], [0.668, 2.744, 24.72], [4.776, 0.99, 24.297], [3.528, 4.493, 22.712], [-0.189, 4.829, 19.151], [0.925, 9.195, 17.21], [6.246, 4.491, 22.905], [3.789, 7.992, 20.591], [4.774, 7.991, 24.29], [9.12, 9.85, 18.815], [4.775, 4.492, 24.298], [7.363, 2.743, 23.19], [4.874, 6.241, 20.749], [-0.184, 9.581, 20.929], [0.997, 4.494, 22.906], [5.068, 4.442, 18.989], [-0.48, 2.841, 20.775], [8.775, 7.992, 22.701], [6.247, 0.992, 22.902], [7.745, 9.818, 21.06], [7.622, 7.789, 18.891], [8.843, 8.179, 20.583], [-0.478, 4.494, 24.295], [9.208, 0.779, 20.547], [2.111, 6.245, 23.19], [0.667, 6.246, 24.714], [8.779, 0.997, 22.705], [6.574, 6.109, 17.024], [3.525, 7.991, 22.706], [5.92, 2.74, 24.716], [3.8, 0.884, 20.571], [2.203, 4.728, 19.182], [2.344, 6.178, 21.128], [0.928, 2.985, 19.427], [6.605, 9.764, 17.09], [-0.192, 6.227, 21.184], [2.227, 7.69, 19.295], [4.896, 7.856, 18.744], [-0.478, 7.993, 24.287], [4.915, 9.69, 20.465], [0.994, 7.994, 22.895], [3.477, 9.742, 24.662], [7.361, 9.742, 23.182], [6.24, 6.23, 19.13], [5.343, 1.152, 18.936], [6.245, 7.993, 22.895], [0.669, 9.74, 24.712], [4.871, 9.814, 18.242], [8.726, 9.744, 24.658], [3.475, 6.246, 24.668], [7.36, 5.025, 14.42], [1.327, 4.273, 15.777], [3.196, 4.304, 15.862], [8.204, 1.783, 18.733], [4.229, 10.047, 16.194], [8.67, 5.61, 13.421], [0.42, 8.414, 14.705], [6.481, 8.725, 14.533], [8.837, 2.413, 17.142], [7.988, 9.862, 12.78], [3.693, 5.704, 16.642], [7.108, 3.242, 16.725], [5.462, 10.237, 14.96], [4.015, 3.719, 12.527], [10.2, 5.555, 14.238], [7.585, 4.546, 19.068], [-0.145, 7.594, 19.138], [0.534, 1.007, 19.454], [2.998, 10.509, 18.769], [9.21, 4.521, 16.416], [6.234, 1.21, 15.094], [10.144, 9.084, 11.507], [3.973, 4.332, 14.156], [7.396, 4.9, 16.194], [0.954, 6.254, 19.791], [4.856, 2.731, 20.855], [0.056, 2.651, 17.532], [8.067, 9.021, 17.686], [1.982, 10.287, 13.076]]}, "run_times": ["melt and quench of 2 cells with the learned potential PET-MAD, 64 runs (172 atoms): 2,213 to 8,244 s each on 4 vCPUs (AMD EPYC, Intel Xeon).", "r²SCAN relaxation, 128 runs (172 atoms): 115 to 1,035 s each on 16 vCPUs (AMD EPYC, Intel Xeon).", "HSE06 single point, 4 runs (172 atoms): 483 to 725 s each on 16 vCPUs (AMD EPYC, Intel Xeon)."]}